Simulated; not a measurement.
{"formula": "Ba6ZrO8", "space_group": "Fm-3m", "property": "infrared spectrum", "method": {"name": "r²SCAN, from the harmonic vibrations at Γ and the Born charges", "program": "dft", "known_error": "In our tests of r²SCAN on 200 measured infrared and Raman lines of 41 crystals, half of the frequencies were within 1.6% and nine in ten within 7%, soft ones worst, but no intensity was compared with a measurement."}, "notes": ["By symmetry, the optical modes are A1g + Eg + 2T2g, seen in Raman spectra alone; 6T1u, seen in infrared spectra alone; and A2u + Eu + T1g + 3T2u, seen in neither.", "Only a few kinds of bond are examined in naming a mode's motion, so it may also stretch others.", "The lines are at their harmonic, transverse frequencies. Stability away from Γ wasn't calculated. Intensities are areas, averaged over directions and for a mole of the formula as it's written. A relative one has the largest as 100, and is null where symmetry forbids the line. Only the main shares of the kinetic energy are given.", "The remaining notes are on the crystal's structure and ground state.", "The gap in r²SCAN is typically 20 to 30% too narrow, by our tests."], "caution": "Some of these results are doubtful; see the notes after them.", "values": {"infrared_active_lines": 6, "strongest_line_cm-1": 143, "its_intensity_km_per_mol": 4600, "total_intensity_km_per_mol": 11744, "highest_polar_longitudinal_frequency_cm-1": 472, "lines": [{"frequency_cm-1": 26, "symmetry": "T2u", "relative_intensity": null, "raman_active": false, "kinetic_energy": "Ba 99%"}, {"frequency_cm-1": 79, "symmetry": "T2u", "relative_intensity": null, "raman_active": false, "kinetic_energy": "Ba 100%"}, {"frequency_cm-1": 83, "symmetry": "Eu", "relative_intensity": null, "raman_active": false, "kinetic_energy": "Ba 100%"}, {"frequency_cm-1": 99, "symmetry": "T1u", "relative_intensity": 0, "raman_active": false, "kinetic_energy": "Ba 65%, Zr 28%"}, {"frequency_cm-1": 111, "symmetry": "T1u", "relative_intensity": 4, "raman_active": false, "kinetic_energy": "Ba 81%, O 18%"}, {"frequency_cm-1": 143, "symmetry": "T1u", "relative_intensity": 100, "raman_active": false, "kinetic_energy": "Ba 49%, O 42%"}, {"frequency_cm-1": 178, "symmetry": "A2u", "relative_intensity": null, "raman_active": false, "kinetic_energy": "Ba 100%"}, {"frequency_cm-1": 182, "symmetry": "T1u", "relative_intensity": 56, "raman_active": false, "kinetic_energy": "O 83%, Ba 16%"}, {"frequency_cm-1": 211, "symmetry": "T2u", "relative_intensity": null, "raman_active": false, "kinetic_energy": "O 99%", "motion": "bends ZrO₆ groups"}, {"frequency_cm-1": 231, "symmetry": "T1g", "relative_intensity": null, "raman_active": false, "kinetic_energy": "O 100%", "motion": "turns ZrO₆ groups"}, {"frequency_cm-1": 284, "symmetry": "T1u", "relative_intensity": 92, "raman_active": false, "kinetic_energy": "O 46%, Zr 46%", "motion": "stretches Zr–O antisymmetrically"}, {"frequency_cm-1": 288, "symmetry": "T2g", "relative_intensity": null, "raman_active": true, "kinetic_energy": "O 100%"}, {"frequency_cm-1": 337, "symmetry": "T1u", "relative_intensity": 3, "raman_active": false, "kinetic_energy": "O 92%", "motion": "bends ZrO₆ groups"}, {"frequency_cm-1": 361, "symmetry": "Eg", "relative_intensity": null, "raman_active": true, "kinetic_energy": "O 100%", "motion": "stretches Zr–O antisymmetrically"}, {"frequency_cm-1": 425, "symmetry": "T2g", "relative_intensity": null, "raman_active": true, "kinetic_energy": "O 100%", "motion": "bends ZrO₆ groups"}, {"frequency_cm-1": 544, "symmetry": "A1g", "relative_intensity": null, "raman_active": true, "kinetic_energy": "O 100%", "motion": "stretches Zr–O symmetrically"}]}, "structure": {"cell": {"a": 10.775}, "sites": [["Ba", "24d", 0, 0.25, 0.25], ["Zr", "4a", 0, 0, 0], ["O", "8c", 0.25, 0.25, 0.25], ["O", "24e", 0.2005, 0, 0]], "relaxed_in": "r²SCAN", "starting_structure": "a calculated one from the Materials Project"}, "ground_state": {"method": "r²SCAN", "program": "dft", "energy_above_hull_meV_per_atom": 57, "magnetic_order": "none"}, "notes_on_the_results": {"notes": ["The second strongest line, at 284 cm⁻¹, is 92% as strong as the strongest, so a small error could make them change places.", "The Born charges, as means over directions and each element's atoms, are 2.71 for Ba, 4.62 for Zr and −2.61 for O. A line's dipole needn't follow from the mean Born charges, since their principal values run from 1.79 to 3.53 for Ba. A flat surface's strongest phonon polariton, at which the permittivity is −1, lies at 433 cm⁻¹."]}, "run_times": {"this_property": ["r²SCAN DFPT Γ-point phonons, permittivity and Born charges with their ground state (15 atoms, 3×3×3 k-mesh, further k-points of its own for the field's response): 20 s on 16 vCPUs (AMD EPYC)."]}}